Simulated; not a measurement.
{"formula": "LiY2Te3", "space_group": "Immm", "property": "electric field gradients and quadrupole couplings", "method": {"name": "r²SCAN+rVV10", "program": "dft", "known_error": "In our tests on 74 crystals, 83 quadrupole couplings of various elements lay typically 10% from the measured ones, and within 25% four times in five, though small ones can be far off."}, "notes": ["The gradients are for atoms at rest. Vzz is the tensor's principal value of largest size. A coupling is the size of eQVzz/h, for the isotope's tabulated quadrupole moment Q (Stone, IAEA, INDC(NDS)-0833, 2021). A site's number counts its element's sites in the structure's order.", "Spin–orbit coupling is left out, which can move the gradients at and beside Te. In our tests it moved some heavy elements' by next to nothing, and Bi's in Bi₂Se₃ by over half."], "caution": "Some of these results are doubtful; see the notes after them.", "structure": {"cell": {"a": 4.292, "b": 6.114, "c": 12.947}, "sites": [["Li", "2a", 0, 0, 0], ["Y", "4i", 0, 0, 0.3321], ["Te", "2d", 0.5, 0, 0.5], ["Te", "4j", 0.5, 0, 0.1602]], "relaxed_in": "r²SCAN+rVV10", "starting_structure": "a calculated one from the Alexandria database"}, "values": {"sites": {"Li": {"Vzz_1e21_V_per_m2": -0.01}, "Y": {"Vzz_1e21_V_per_m2": -0.76, "asymmetry": 0.95}, "Te1": {"Vzz_1e21_V_per_m2": -3.99, "asymmetry": 0.22}, "Te2": {"Vzz_1e21_V_per_m2": 1.04, "asymmetry": 0.3}}}, "ground_state": {"method": "r²SCAN+rVV10", "program": "dft", "energy_above_hull_meV_per_atom": 7, "magnetic_order": "none"}, "notes_on_the_results": {"notes": ["At Y, Te1 and Te2, a coarser mesh of k-points may change the gradient by up to a quarter, or by 0.04 × 10²¹ V/m² where it is small.", "At Li the asymmetry comes out as 0.81, with Vzz along b (towards a neighbouring Te), and 7Li's coupling and highest NQR line as 0.012 and 0.007 MHz. Only Vzz is given as a value, and it shows only that the gradient is near zero, since in a metal so small a one may be mostly the k-mesh's noise.", "Where the asymmetry is near 1, Vzz's sign and axis say little."]}, "run_times": {"this_property": ["r²SCAN+rVV10 single point with electric field gradients, 2 runs (6 atoms): 11 s (1,125 k-points) and 16 s (2,560 k-points) on 16 vCPUs (Intel Xeon)."]}}